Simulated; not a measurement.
{"formula": "Sr2NiPt3Al4", "space_group": "P-4m2", "property": "surface energy and work function", "of": {"face": "(0 0 1)", "terminations": ["Al, with NiPt at 1.16 Å beneath it as cut", "Sr, with Pt at 1.29 Å beneath it as cut"]}, "method": {"name": "r²SCAN on a slab", "program": "dft", "known_error": "In our r²SCAN tests, work functions were 0.2 eV too low on average and up to 0.7 (37 faces of 16 crystals), and five elements' mean surface energies within 21% of measurement; compounds' are untested."}, "notes": ["The slab has no spin, so any moment that Ni would take up at the face is left out.", "The surface stress is rough: in our test on one face of a metal, it went from 0.8 to 1.9 N/m with the mesh and the thickness.", "The cut breaks 21.0 Sr–Al (3.34 Å), 10.5 Sr–Ni (3.28 Å), 10.5 Sr–Pt (3.28 Å) and 5.3 Pt–Al (2.58 Å) bonds per nm², for the two new faces together.", "The slab's two sides differ, so its energy and stress are their means, and any pair of numbers is in the order of the terminations.", "The slab is bare and stoichiometric. A learned potential (PET-OMat) chose its cut and starting positions, from which r²SCAN relaxed it, with its middle held. A reconstruction may have been missed, and no other thickness was tried.", "The values leave out spin–orbit coupling."], "values": {"mean_surface_energy_J_per_m2": 1.12, "work_function_eV": [4.29, 2.08], "mean_tensile_surface_stress_averaged_over_directions_N_per_m": 1.7, "outer_atoms_move_out_from_slab_middle_A": [{"Al": -0.1}, {"Sr": -0.06}]}, "structure": {"cell": {"a": 4.36, "c": 10.163}, "sites": [["Sr", "2g", 0, 0.5, 0.2412], ["Ni", "1a", 0, 0, 0], ["Pt", "1b", 0.5, 0.5, 0], ["Pt", "2g", 0, 0.5, 0.6318], ["Al", "1c", 0.5, 0.5, 0.5], ["Al", "1d", 0, 0, 0.5], ["Al", "2g", 0, 0.5, 0.8855]], "relaxed_in": "r²SCAN", "starting_structure": "a calculated one from the Alexandria database", "slab": {"atoms": 20, "thickness_A": 20.3, "surface_cell": {"a": 4.36, "b": 4.36, "gamma": 90.0}}}, "ground_state": {"method": "r²SCAN", "program": "dft", "energy_above_hull_meV_per_atom": 52, "magnetic_order": "none"}, "notes_on_the_results": {"notes": ["Another cut of this face gives 1.17 J/m², as the mean of its two sides."]}, "run_times": {"this_property": ["The learned potential PET-OMat, first guess at the structure, which DFT may not use (10 atoms): 6 s on 4 vCPUs (Intel Xeon).", "The learned potential PET-OMat, screening and relaxations of candidate slabs, 3 runs (at most 112 atoms): from 24 s (1 face) to 3.9 min (13 faces) on 16 vCPUs (AMD EPYC), summing to 5.2 min.", "r²SCAN relaxation in a fixed cell, 6 runs (cell with vacuum): from 36 s (20 atoms, 81 k-points, 4 steps) to 3.5 min (60 atoms, 20 k-points, 5 steps) on 16 vCPUs, summing to 11 min.", "r²SCAN single point, 11 runs: from 15 s (10 atoms, 1,183 k-points) to 2.8 min (60 atoms, 35 k-points, cell with vacuum) on 16 vCPUs, summing to 13 min.", "Together these used 7.6 vCPU-hours.", "These runs were for 6 cuts of its faces together."]}}